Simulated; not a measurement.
{"material": "amorphous Sn₄₇Ga₂₅Zn₂₃In₅ oxide", "nominal_atomic_percent": {"Ga": 9.54, "In": 1.91, "O": 61.83, "Sn": 17.94, "Zn": 8.78}, "how_its_cells_were_made": "The learned potential PET-MAD-S 1.6 cooled 6 melts of about 101 atoms (starting temperature 3300 to 3800 K) at 72 to 83 K/ps, with its pressure corrected to DFT's, to 45% of their starting temperature, and then to 300 K in a few ps. VASP, in r²SCAN+rVV10 without spin, then relaxed each glass's atoms and volume at 0 K. Springs kept the hot anions from pairing. So fast a quench leaves more disorder than a real glass has, and the composition may really crystallise or unmix.", "cell": "Number 1 of 6. One cell's values scatter about the glass's.", "atoms_in_the_cell": {"Ga": 10, "In": 2, "O": 63, "Sn": 18, "Zn": 9}, "structure": {"method": "A learned potential's quench, last relaxed in r²SCAN+rVV10 by our DFT code.", "cubic_cell_side_angstrom": 10.816, "positions_angstrom": {"Ga": [[1.29, 1.42, 1.22], [1.49, 2.92, 9.57], [6.26, 1.21, 4.93], [4.16, 10.23, 7.06], [2.71, 7.32, 9.8], [1.7, 10.41, 8.76], [8.24, 1.76, 2.06], [5.39, 0.65, 1.69], [6.32, 10.75, 9.6], [1.88, 6.96, 2.37]], "In": [[3.5, 2.43, 7.33], [10.79, 6.2, 10.32]], "O": [[6.78, 5.74, 6.07], [0.14, 10.19, 3.85], [0.45, 0.48, 6.16], [7.05, 7.01, 0.74], [1.7, 5.22, 3.02], [3.49, 6.6, 8.13], [1.86, 6.34, 0.45], [2.91, 2.79, 5.35], [2.37, 9.21, 7.17], [1.36, 3.17, 0.6], [2.94, 0.68, 1.68], [3.8, 6.99, 2.7], [8.7, 8.86, 2.03], [6.3, 6.49, 8.58], [3.66, 3.52, 3.0], [7.56, 3.35, 2.62], [5.03, 10.58, 0.06], [5.21, 2.35, 1.04], [3.16, 0.54, 8.11], [8.2, 4.02, 8.0], [9.04, 7.11, 9.2], [10.75, 4.31, 9.17], [1.07, 7.11, 8.65], [8.97, 1.52, 3.71], [2.56, 7.95, 4.86], [4.07, 5.81, 5.52], [8.31, 8.19, 6.86], [9.39, 5.04, 0.52], [5.73, 9.75, 8.19], [0.26, 8.05, 6.09], [10.7, 0.11, 1.21], [5.01, 8.98, 5.95], [6.31, 1.76, 9.23], [4.7, 9.69, 2.48], [7.86, 0.52, 7.2], [1.1, 1.06, 9.98], [1.23, 1.99, 3.15], [0.19, 7.39, 3.16], [9.12, 2.06, 0.48], [2.35, 9.22, 10.0], [3.37, 3.05, 9.4], [3.01, 10.7, 4.78], [10.14, 3.07, 5.55], [8.08, 10.08, 10.07], [6.3, 7.96, 3.78], [1.93, 8.84, 1.97], [9.76, 5.81, 6.66], [1.46, 5.29, 6.03], [7.13, 10.43, 4.79], [6.97, 4.15, 10.5], [4.22, 7.81, 0.06], [4.3, 4.93, 0.38], [9.43, 1.89, 8.82], [1.41, 2.88, 7.69], [7.17, 0.3, 1.87], [7.07, 2.77, 5.49], [5.25, 3.74, 7.74], [10.61, 10.09, 8.6], [10.41, 8.21, 0.26], [5.18, 1.42, 3.49], [8.75, 5.53, 3.86], [6.11, 5.41, 2.63], [5.19, 1.11, 6.49]], "Sn": [[3.17, 1.56, 3.67], [4.39, 8.44, 4.06], [8.83, 3.62, 9.98], [2.03, 7.12, 6.8], [10.7, 1.39, 4.47], [5.11, 5.72, 7.23], [6.96, 2.44, 7.45], [6.95, 9.57, 6.57], [5.19, 3.37, 10.17], [10.69, 9.09, 2.14], [3.44, 9.57, 0.86], [5.19, 6.51, 1.24], [2.82, 4.64, 4.53], [0.02, 4.17, 7.07], [8.4, 8.22, 0.09], [1.38, 9.61, 5.32], [8.02, 6.21, 7.61], [9.85, 0.46, 10.19]], "Zn": [[8.06, 5.18, 1.9], [9.76, 0.67, 7.3], [10.16, 8.27, 7.9], [8.49, 3.65, 4.42], [5.6, 3.54, 2.54], [2.63, 4.38, 1.38], [6.95, 6.24, 4.24], [7.25, 9.51, 3.07], [10.14, 6.6, 4.72]]}}, "density": {"method": "The volume that VASP's r²SCAN+rVV10 gave after the learned potential's quench.", "known_error": "It was 4% from the measured density (root mean square) in 45 oxide glasses and dense films.", "g_per_cm3": 6.12}, "thermal_conductivity": {"method": "Calculated by the harmonic theory of Allen and Feldman, in r²SCAN+rVV10 without spin, by our plane-wave PAW DFT code. That relaxed the cell's atoms again at its volume, to 0.003 eV/Å, and found its force constants by perturbation theory, at 500 eV and Γ. They were interpolated to 4×4×4 wavevectors, with the long-ranged forces of the Born charges. A mode's diffusivity sums its couplings to the others by the heat flux, and we gave that sum's delta function a Gaussian's standard deviation of 1 meV, which is four spacings of the lower half of the modes. The modes have Bose–Einstein statistics, and the structure is frozen at every temperature. Anharmonicity, the long free paths of sound waves, any electrons' heat and a film's interfaces are left out.", "known_error": "It usually reads low, and it failed its check on films. For about 55 bulk oxide glasses at room temperature, it gave a median 0.8 of the measured value, and 0.65 to 1.1 for eight in ten. About a quarter of those were measured as diffusivities, which we multiplied by our own heat capacities. For 19 oxide and nitride films the median was 0.8 too, but that range was 0.5 to 1.6, and it predicted the changes between one laboratory's films no better than assuming none. In–Zn and In–Ga–Zn oxides read 0.45 to 0.75, and no oxide of Hf or Zr could be checked. Other temperatures are nearly unchecked, and the cold values can be much lower still, as Si₃N₄'s was at 100 K.", "at_300_k_w_per_m_k": 0.826, "along_x_y_and_z_at_300_k_w_per_m_k": [0.836, 0.803, 0.839], "by_temperature_w_per_m_k": {"100 K": 0.46, "150 K": 0.608, "200 K": 0.708, "250 K": 0.777, "300 K": 0.826, "400 K": 0.886, "500 K": 0.918, "600 K": 0.938}}, "dielectric_response": {"method": "Perturbation theory in r²SCAN+rVV10 by our DFT code, on a shifted 2×2×2 mesh, with the ions' part from the harmonic modes at Γ. One soft mode can dominate that part in a cell.", "known_error": "These weren't themselves checked against measurements. In 356 oxide cells both constants were a median 2% above those of a method in VASP, whose static constant erred by about 25% against measured oxides. That one was 1.6 to 1.8 times too high for five of nine films with much La or Zr, and only 0.4 to 0.6 of the four highest measured constants, those of Nb₂O₅, SrTa₂O₆, LaLuO₃ and a bismuth borate.", "electronic_dielectric_constant": 4.11, "static_dielectric_constant": 14.2, "mean_born_charges_e": {"Ga": 3.06, "In": 3.35, "O": -2.05, "Sn": 3.99, "Zn": 2.23}}, "run_times": ["r²SCAN+rVV10 relaxation, perturbation theory with a field and Allen–Feldman sums in our DFT code (102 atoms): 638 s on 16 vCPUs (AMD EPYC)."]}